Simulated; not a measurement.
{"formula": "Zn2FeRh3O8", "space_group": "R-3m", "property": "orbital make-up of the electronic states", "method": {"name": "r²SCAN+U (U = 2.5 eV on Fe), with Löwdin's projections of the states", "program": "our DFT code", "known_error": "In our tests on eleven compounds of Cr to Ni, VASP's U, which acts on other orbitals than our DFT code's, gave the d states 1 to 9 points more of the valence edge, in one made the lowest empty state another band's, and moved the d states' centre up by up to 0.4 eV and the anion's p down by up to 0.6 in the five where those were compared, while another choice of orbitals often changes a share by 10 to 60% of itself."}, "notes": ["Our DFT code projects the states on free atoms' orbitals, made orthogonal by Löwdin's method, and our own script averages over energy, so counts and shares are approximate.", "A shell's centre is the mean energy of the middle 80% of its filled states, over all its element's atoms, and its marks are the means around their 10% and 90% points. Its count includes its share of the bonds, so a formally empty shell has one too.", "What a shell has below the lowest energy that is counted, as in the 2s bands of N, O and F, is left out, so its count can be short.", "In our tests against measurement (in arXiv:1505.05245 and arXiv:2007.11150), r²SCAN put the d states of Zn and Cd 1.6 to 3.2 eV too high.", "Energies are from the valence-band top, and states are counted down to −12 eV, or −17 for Zn 3d. A shell may have gaps between its marks, so its centre is a mean and needn't be a level. Weight in a distant band can pull a mark far out, and the centre too.", "The U lowers the filled states of the shell that it acts on and raises the empty ones, so these figures depend on its size.", "The shares of the highest filled and the lowest empty state are means over any states that are degenerate with them. Those within 0.3 eV can differ, since a flatter band nearby can outweigh that state.", "The rest of the states lies in shells that aren't named, such as most elements' outer s, or in no orbital, as between the atoms. Most metals' empty p shells aren't projected on, so their neighbours' counts and shares take in part of that weight.", "The remaining notes are on the crystal's structure and ground state.", "In our tests on oxides, the gap in r²SCAN with a U missed measured ones by 0.5 eV on average, and was about as often too wide as too narrow.", "r²SCAN+U can choose the wrong magnetic order, or give one to a crystal that really has none."], "values": {"filled_shells": {"Zn 3d": {"electrons_per_atom": 9.9, "centre_eV": -5.96, "lower_mark_eV": -7.0, "upper_mark_eV": -4.0}, "Fe 3d": {"electrons_per_atom": 5.7, "centre_eV": -6.87, "lower_mark_eV": -8.3, "upper_mark_eV": -2.9}, "Rh 4d": {"electrons_per_atom": 7.3, "centre_eV": -2.37, "lower_mark_eV": -6.5, "upper_mark_eV": -0.4}, "O 2p": {"electrons_per_atom": 5.1, "centre_eV": -4.73, "lower_mark_eV": -7.2, "upper_mark_eV": -1.7}}, "shares_within_0.3_eV_of_the_valence_band_top_percent": {"Rh 4d": 65, "O 2p": 32, "Zn 3d": 1, "the rest": 2}, "shares_within_0.3_eV_of_the_conduction_band_bottom_percent": {"Fe 3d": 79, "Rh 4d": 11, "O 2p": 6, "the rest": 4}, "shares_of_the_highest_filled_state_percent": {"Rh 4d": 62, "O 2p": 36, "Zn 3d": 1, "the rest": 1}, "shares_of_the_lowest_empty_state_percent": {"Fe 3d": 85, "Rh 4d": 6, "O 2p": 3, "the rest": 6}}, "structure": {"cell": {"a": 6.07, "c": 14.383}, "sites": [["Zn", "6c", 0, 0, 0.3792], ["Fe", "3a", 0, 0, 0], ["Rh", "9d", 0.5, 0, 0.5], ["O", "6c", 0, 0, 0.24], ["O", "18h", 0.1539, 0.8461, 0.0856]], "relaxed_in": "r²SCAN+U (U = 2.5 eV on Fe)", "starting_structure": "a guess, made by putting other elements into another crystal's structure, and relaxing or resizing it with learned potentials"}, "ground_state": {"method": "r²SCAN+U", "program": "our DFT code", "energy_above_hull_meV_per_atom": 0, "magnetic_order": "antiferromagnetic"}, "run_times": {"this_property": ["Our DFT code, r²SCAN+U single point with density of states (28 atoms, 60 k-points, 630-point k-mesh for the density of states, spin-polarised): 2.0 min on 16 vCPUs (AMD EPYC)."]}}